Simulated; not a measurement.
{"formula": "AcPtH2", "space_group": "R-3m", "property": "electric field gradients and quadrupole couplings", "method": {"name": "r²SCAN", "program": "dft", "known_error": "These runs use's own PAW data, which differ from the ground state's."}, "notes": ["The gradients are for atoms at rest. Vzz is the tensor's principal value of largest size. A coupling is the size of eQVzz/h, for the isotope's tabulated quadrupole moment Q (Stone, IAEA, INDC(NDS)-0833, 2021).", "Spin–orbit coupling is left out, which can move the gradients at and beside Pt. In our tests it moved some heavy elements' by next to nothing, and Bi's in Bi₂Se₃ by over half.", "We haven't compared a gradient at Ac and Pt with measurement, so the known error doesn't cover it.", "Our tests had no ²H."], "caution": "Some of these results are doubtful; see the notes after them.", "values": {"sites": {"Ac": {"Vzz_1e21_V_per_m2": 19.2, "asymmetry": 0.0}, "Pt": {"Vzz_1e21_V_per_m2": -63.8, "asymmetry": 0.0, "Vzz_axis": "along c (towards a neighbouring H)"}, "H": {"Vzz_1e21_V_per_m2": 0.97, "asymmetry": 0.0, "isotope": "2H", "quadrupole_coupling_size_MHz": 0.067, "highest_NQR_line_MHz": 0.05}}}, "structure": {"cell": {"a": 4.565, "c": 11.451}, "sites": [["Ac", "3a", 0, 0, 0], ["Pt", "3b", 0, 0, 0.5], ["H", "6c", 0, 0, 0.3559]], "relaxed_in": "r²SCAN", "starting_structure": "a calculated one from the Alexandria database"}, "ground_state": {"method": "r²SCAN", "program": "dft", "energy_above_hull_meV_per_atom": 0, "magnetic_order": "none"}, "notes_on_the_results": {"notes": ["By Löwdin's projections in the DFT code, Pt's d orbitals hold 8.97 electrons, and dxy + dx²−y² − (dxz + dyz)/2 − dz² is +0.32, with z along the axis of Vzz. These counts move charge from anions to cations, so they compare only between sites with like neighbours, and to about 0.03 electron. A positive imbalance makes Vzz more positive, but uneven p orbitals, which aren't counted, often outweigh it.", "The gradient at Pt is what is left of large parts that cancel.", "At Ac and H, a coarser mesh of k-points may change the gradient by up to a quarter, or by 0.04 × 10²¹ V/m² where it is small."]}, "run_times": {"this_property": ["r²SCAN single point with electric field gradients (4 atoms, 25×25×25 k-mesh): 59 s on 4 vCPUs (Intel Xeon).", "r²SCAN single point with electric field gradients on a coarser k-mesh as a check (4 atoms, 18×18×18 k-mesh): 79 s on 4 vCPUs (Intel Xeon).", "r²SCAN single point (4 atoms, 15×15×15 k-mesh): 41 s on 4 vCPUs (Intel Xeon).", "Together these used 12 vCPU-minutes."]}}